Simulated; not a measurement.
{"formula": "Ca2TlN", "space_group": "Cmcm", "property": "electric field gradients and quadrupole couplings", "method": {"name": "r²SCAN", "program": "dft", "known_error": "In our tests on 74 crystals, 83 quadrupole couplings of various elements lay typically 10% from the measured ones, and within 25% four times in five, though small ones can be far off."}, "notes": ["The gradients are for atoms at rest. Vzz is the tensor's principal value of largest size. A coupling is the size of eQVzz/h, for the isotope's tabulated quadrupole moment Q (Stone, IAEA, INDC(NDS)-0833, 2021). A site's number counts its element's sites in the structure's order.", "Spin–orbit coupling is left out, which can move the gradients at and beside Tl. In our tests it moved some heavy elements' by next to nothing, and Bi's in Bi₂Se₃ by over half.", "We haven't compared a gradient at Tl with measurement, so the known error doesn't cover it."], "caution": "Some of these results are doubtful; see the notes after them.", "structure": {"cell": {"a": 3.502, "b": 20.268, "c": 4.997}, "sites": [["Ca", "4c", 0, 0.1217, 0.25], ["Ca", "4c", 0, 0.2808, 0.25], ["Tl", "4c", 0, 0.4573, 0.25], ["N", "4c", 0, 0.6995, 0.25]], "relaxed_in": "r²SCAN", "starting_structure": "a calculated one, made by putting other elements into a structure from the Materials Project or the Crystallography Open Database and relaxing it with the learned potential PET-OMat"}, "values": {"sites": {"Ca1": {"Vzz_1e21_V_per_m2": 5.02, "asymmetry": 0.5, "isotope": "43Ca", "quadrupole_coupling_size_MHz": 4.95, "highest_NQR_line_MHz": 1.03}, "Ca2": {"Vzz_1e21_V_per_m2": -3.44, "asymmetry": 0.1, "isotope": "43Ca", "quadrupole_coupling_size_MHz": 3.39, "highest_NQR_line_MHz": 0.726}, "Tl": {"Vzz_1e21_V_per_m2": 27.7, "asymmetry": 0.11}, "N": {"Vzz_1e21_V_per_m2": 1.72, "asymmetry": 0.73, "Vzz_axis": "along c (towards a neighbouring Ca)", "isotope": "14N", "quadrupole_coupling_size_MHz": 0.853, "highest_NQR_line_MHz": 0.795}}}, "ground_state": {"method": "r²SCAN", "program": "dft", "energy_above_hull_meV_per_atom": 0, "magnetic_order": "none"}, "notes_on_the_results": {"notes": ["By Löwdin's projections, N's p orbital along the axis of Vzz holds 1.41 electrons, and the two across it 1.46 each on average. These counts move charge from anions to cations, so they compare only between sites with like neighbours, and to about 0.03 electron. In our tests an imbalance of under 0.2 electron followed the gradient poorly.", "At Ca1, Ca2 and Tl, a coarser mesh of k-points may change the gradient by up to a quarter, or by 0.04 × 10²¹ V/m² where it is small."]}, "run_times": {"this_property": ["r²SCAN single point with electric field gradients, 2 runs (8 atoms): 19 s (1,188 k-points) and 29 s (2,340 k-points) on 16 vCPUs (Intel Xeon).", "r²SCAN single point (8 atoms, 560 k-points): 41 s on 4 vCPUs (Intel Xeon).", "Together these used 16 vCPU-minutes."]}}